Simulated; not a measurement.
{"formula": "Pd6AuZn2", "space_group": "P4_2/mnm", "property": "optical response and colour of a metal", "method": {"name": "r²SCAN", "program": "dft", "known_error": "In our tests on 21 metals, its reflectance near 633 nm missed the measured one by 4 percentage points in the median, but by 19 to 28 in copper, TiN and AuAl₂, and in an earlier test by 38 in VN."}, "notes": ["The spectrum is that of independent particles, without local fields or spin–orbit coupling. The free electrons' damping isn't calculated, but taken as 0.1 eV. The transitions between bands are smeared by 0.1 eV, and their lifetimes, which would smooth peaks and dips, are left out.", "A reflectance is a flat surface's at normal incidence, and the colour is that of its mirror reflection in daylight. They and ε are means over polarisations. The film is free-standing and has that mean ε, and the sunlight is AM1.5G. The sphere is far smaller than the wavelength, and a value for a range is a mean over photon energy.", "The lowest plasmon is taken as the first energy at which ε₁ rises through zero with an ε₂ under 2, or under 5 if that zero is sharp."], "values": {"unscreened_plasma_energy_of_free_electrons_eV": 4.14, "least_unscreened_plasma_energy_over_polarisations_eV": 2.99, "polarisation_of_plasmon_and_onset": "across c", "lowest_plasmon_eV": null, "interband_onset_eV": null, "reflectance_percent": {"450 nm": 56, "550 nm": 59, "633 nm": 62, "650 nm": 63}, "permittivity_at_633_nm": {"ε1": -8.0, "ε2": 19}, "interband_ε2": {"0.5 eV": 61, "0.75 eV": 67, "1 eV": 53, "1.25 eV": 36, "1.5 eV": 27, "2 eV": 18, "3 eV": 11, "5 eV": 5.5}, "plasmonic_quality_−ε1/ε2_at_633_nm": 0.42, "colour_CIELAB": {"L*": 81, "a*": 1, "b*": 3, "C*": 3}, "sunlight_absorbed_by_an_opaque_piece_percent": 35, "daylight_through_a_10_nm_film_percent": 25, "width_of_hyperbolic_range_eV": 0.0, "absorption_of_a_small_sphere_in_water_um2_per_um3": {"400 to 700 nm": 18, "700 to 1350 nm": 4.2}, "mean_interband_ε2_from_800_to_2500_nm": 50}, "structure": {"cell": {"a": 8.207, "c": 3.972}, "sites": [["Pd", "4f", 0.3371, 0.3371, 0], ["Pd", "8i", 0.0023, 0.3331, 0], ["Au", "2a", 0, 0, 0], ["Zn", "4g", 0.3245, 0.6755, 0]], "relaxed_in": "r²SCAN", "starting_structure": "a calculated one from the Alexandria database"}, "ground_state": {"method": "r²SCAN", "program": "dft", "energy_above_hull_meV_per_atom": 24, "magnetic_order": "none"}, "notes_on_the_results": {"notes": ["The free electrons' plasma energy is 4.14 eV (4.6 across c and 3.0 along c). The plasmon is given for light polarised across c, where the crystal conducts best. That polarisation's ε₁ first rises through zero at 7.03 eV, but with an ε₂ of 3.3 that is too damped to count as a plasmon. With such a loss a zero counts only if its width is under a fifth of its energy, and this one's width is more than that energy. That polarisation has no plasmon up to 24 eV.", "For light polarised across c, the ε₂ of the transitions between bands is already over 1 at 0.3 eV, the lowest energy that is looked at, so no onset is given.", "At 633 nm, depending on the polarisation, it reflects 61% across c and 64% along c, a contrast of 3 points.", "The absorption of a small sphere of it in water has no strong, clear peak between 0.5 and 5 eV, but rises to 87 μm² per μm³ by 5 eV. The sphere's plasmon needs ε₁ near −3.5 and a small ε₂.", "From 0.38 eV to 0.86 eV, ε₁ is negative for one polarisation and positive for another. But to count as hyperbolic it has to be larger in size than ε₂ in both, and no such range is 0.05 eV wide. Within that stretch it comes nearest at 0.52 eV, where ε is −61 + 74i across c and 47 + 70i along c."]}, "run_times": {"this_property": ["r²SCAN single point with independent-particle optics (18 atoms, 216 k-points, 296 bands, k·p interpolation between the k-points): 6.5 min on 4 vCPUs (AMD EPYC)."]}}